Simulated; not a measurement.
{"formula": "Mg3Zn2Ga2", "space_group": "Immm", "property": "plasma frequency and Fermi velocity", "method": {"name": "r²SCAN", "program": "The DFT code and BoltzTraP2 26.3.1", "known_error": "In our tests on 28 metals, its plasma frequencies missed the measured ones by 13% in the median and were mostly too high, most of all in the magnets Fe and FeSn, at 1.7 and 2.6 times the measured."}, "notes": ["BoltzTraP2 interpolated the bands from 777 irreducible k-points. The sums over the Fermi surface are at 300 K, without spin–orbit coupling. The plasma frequency is Drude's, unscreened. All electrons are taken to have one mean free path λ, which isn't calculated. Correlations that make electrons heavier are left out."], "structure": {"cell": {"a": 3.329, "b": 4.269, "c": 17.752}, "sites": [["Mg", "2a", 0, 0, 0], ["Mg", "4j", 0.5, 0, 0.301], ["Zn", "4i", 0, 0, 0.4318], ["Ga", "4j", 0.5, 0, 0.1432]], "relaxed_in": "r²SCAN", "starting_structure": "a calculated one from the Alexandria database"}, "values": {"plasma_frequency_eV": 6.98, "rms_fermi_velocity_1e5_m_per_s": 11.1, "resistivity_times_mean_free_path_1e-16_ohm_m2": 12.0, "lowest_plasma_frequency_eV": 4.97, "highest_plasma_frequency_eV": 8.94, "resistivity_times_mean_free_path_along_best_axis_1e-16_ohm_m2": 8.54, "resistivity_times_mean_free_path_along_worst_axis_1e-16_ohm_m2": 19.5}, "ground_state": {"method": "r²SCAN", "program": "dft", "energy_above_hull_meV_per_atom": 43, "magnetic_order": "none"}, "notes_on_the_results": {"notes": ["The plasma frequency is 8.94 eV along a, 6.43 along b and 4.97 along c, with a root mean square of 6.98. On their own k-mesh, these sums have 0.27 states per eV and atom at the Fermi level.", "The resistivity times λ is 8.54 × 10⁻¹⁶ Ω m² along a, 12.4 along b and 19.5 along c, with a harmonic mean of 12.0."]}, "run_times": {"this_property": ["r²SCAN single point with band energies (7 atoms, 400 k-points, bands at 120 k-points): 13 s on 4 vCPUs (AMD EPYC).", "r²SCAN single point with band energies, 4 runs (7 atoms, 400 k-points): from 7 s (bands at 282 k-points) to 12 s (bands at 320 k-points) on 16 vCPUs (AMD EPYC), summing to 38 s.", "BoltzTraP2, band interpolation and Boltzmann transport, 3 runs (7 atoms, 6 bands): from 11 s (282 irreducible k-points) to 13 s (120 irreducible k-points) on 4 vCPUs (AMD EPYC), summing to 36 s.", "Together these used 13 vCPU-minutes."]}}